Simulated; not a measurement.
{"formula": "BaAg2NiF6", "space_group": "P2_1/c", "property": "electric field gradients and quadrupole couplings", "method": {"name": "r²SCAN+U (U = 2.4 eV on Ni)", "program": "our DFT code", "known_error": "In our tests on 74 crystals, none a known magnet or with a U, 83 quadrupole couplings lay typically 10% from the measured ones, but small ones can be far off, and in four salts with nearly degenerate d orbitals Fe's Mössbauer splittings were mostly 1.6 to 3 times too large."}, "notes": ["The gradients are for atoms at rest. Vzz is the tensor's principal value of largest size. A coupling is the size of eQVzz/h, for the isotope's tabulated quadrupole moment Q (Stone, IAEA, INDC(NDS)-0833, 2021). A site's number counts its element's sites in the structure's order.", "The gradient at Ni is less sure than the known error says. In our repeats of gradients over 0.3 × 10²¹ V/m² that passed our other checks, our DFT code's and VASP's sizes differed by over a quarter at 17 of 48 sites of Ni and 12 of 44 of Ir, against 4% of all others.", "The gradients are those of the magnetic state, whose order, uneven filling of the orbitals or slight distortion can give a site a gradient or an asymmetry that the structure's symmetry forbids. Where it makes a site's atoms differ, the largest is given. An NQR line leaves out the hyperfine field of that order, which would split it.", "The remaining notes are on the crystal's structure and ground state.", "In our tests on five chlorides and bromides, the gap in r²SCAN with a U was up to 1.5 eV too narrow. We have tested no fluoride, whose gap may be several eV too narrow.", "r²SCAN+U can choose the wrong magnetic order, or give one to a crystal that really has none."], "caution": "Some of these results are doubtful; see the notes after them.", "structure": {"cell": {"a": 5.847, "b": 6.128, "c": 10.158, "beta": 123.03}, "sites": [["Ag", "4e", 0.2766, 0.0671, 0.7528], ["Ba", "2a", 0, 0, 0], ["Ni", "2d", 0.5, 0, 0.5], ["F", "4e", 0.1511, 0.0819, 0.2907], ["F", "4e", 0.2903, 0.6601, 0.0697], ["F", "4e", 0.4413, 0.2234, 0.0861]], "relaxed_in": "r²SCAN+U (U = 2.4 eV on Ni)", "starting_structure": "a calculated one from the Alexandria database"}, "values": {"sites": {"Ag": {"Vzz_1e21_V_per_m2": -6.56, "asymmetry": 0.36}, "Ba": {"Vzz_1e21_V_per_m2": 7.23, "asymmetry": 0.67, "Vzz_axis": "at 81° to its shortest bond (to F)", "isotope": "137Ba", "quadrupole_coupling_size_MHz": 41.3, "highest_NQR_line_MHz": 22.1}, "Ni": {"Vzz_1e21_V_per_m2": -2.22, "asymmetry": 0.83, "isotope": "61Ni", "quadrupole_coupling_size_MHz": 8.68, "highest_NQR_line_MHz": 4.82}, "F1": {"Vzz_1e21_V_per_m2": -4.83, "asymmetry": 0.24}, "F2": {"Vzz_1e21_V_per_m2": 4.05, "asymmetry": 0.6}, "F3": {"Vzz_1e21_V_per_m2": 5.55, "asymmetry": 0.38}}}, "ground_state": {"method": "r²SCAN+U", "program": "our DFT code", "energy_above_hull_meV_per_atom": 77, "magnetic_order": "ferromagnetic", "kind_of_order_is_decided_in_this_method": false}, "notes_on_the_results": {"notes": ["Where the asymmetry is near 1, Vzz's sign and axis say little.", "The remaining notes are on the crystal's structure and ground state.", "The magnetic order is undecided, since the lowest states are too close to rank with confidence."]}, "run_times": {"this_property": ["Our DFT code, r²SCAN+U single point with electric field gradients (20 atoms, 126 k-points, spin-polarised): 42 s on 16 vCPUs (AMD EPYC)."]}}